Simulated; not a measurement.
{"formula": "BiRhSe", "space_group": "P2_13", "property": "point defect", "of": {"defect": "I on Se's site"}, "method": {"name": "r²SCAN supercell at one k-point, searched from several starting structures in PBEsol, corrected for its size, and set against HSE06's band edges", "program": "VASP 6.6.1, with our DFT code for the band edges and the permittivity, and pydefect 0.10.1 for the correction", "known_error": "Twenty donors' levels were 0.15 eV from measured ones on average, but the seven deeper than 0.1 eV were 0.4 off and the worst 1.4; formation energies were 0.5 eV off for Schottky and Frenkel pairs, nearly all in halides, and a like calculation of neutral oxygen vacancies was 0.8 eV off."}, "notes": ["Charges from +1 to −1 were calculated, in a supercell of 48 atoms whose images lie 11.0 Å apart. There, at one k-point, VASP relaxed eight defect structures with PBEsol, and then, with r²SCAN, the best at each charge that the defect held. A relaxation stops, often at its first step in the second functional, once it is predicted to gain under 4 meV more in the first or 8 meV in the second, and that gain is counted. One that runs out of steps may have up to 50 meV left. The size correction (after Kumagai and Oba) uses a static permittivity of 35.", "This method can miss carriers that trap themselves on low-spin Co in its oxides, so it may miss one on Rh here, and a shallow level may in truth be deep.", "I₂ is taken as no richer than at 1000 K and 1 bar, and all else is at 0 K.", "A DX centre isn't ruled out, since the search has missed that deep state of charge −1 in other such donors. Only the nearest neighbours are listed, so longer bonds may be left out.", "The remaining notes are on the crystal's structure and ground state.", "The ground state's two gaps alone don't show whether spin–orbit coupling has inverted the bands.", "Without spin–orbit coupling, the gap in r²SCAN of a compound of Pb, Bi or Po can be far wider than the real one, as it is in PbTe and Bi₂Te₃.", "With spin–orbit coupling a gap in r²SCAN is usually too narrow, unless the bands are inverted, so it needn't be nearer the real one than the gap without."], "structure": {"cell": {"a": 6.34}, "sites": [["Bi", "4a", 0.3709, 0.3709, 0.3709], ["Rh", "4a", 0.0127, 0.0127, 0.0127], ["Se", "4a", 0.6219, 0.6219, 0.6219]], "relaxed_in": "r²SCAN", "starting_structure": "a calculated one from the Materials Project"}, "values": {"host_band_gap_eV": 0.7, "stable_charges": [1, 0], "further_charges_may_be_stable": true, "transition_levels": [{"charges": "+1/0", "above_valence_band_eV": 0.68, "below_conduction_band_eV": 0.02, "kind": "shallow donor"}], "formation_energy_with_fermi_level_at_valence_band_top_eV": {"+1": 0.75, "0": 1.43}, "formation_energy_with_fermi_level_in_mid_gap_eV": 1.1, "growth_for_these_energies": {"favours_the_defect": "most", "chemical_potentials_from_elements_at_0_K_eV": {"I": -1.06, "Se": -1.05}, "in_equilibrium_with": ["I₂ gas at 1000 K and 1 bar", "solid RhBi from the Materials Project"]}}, "ground_state": {"method": "r²SCAN", "program": "our DFT code", "energy_above_hull_meV_per_atom": 0, "magnetic_order": "none"}, "notes_on_the_results": {"notes": ["Aligned by the mean electrostatic potential, HSE06's valence-band top lies 0.23 eV below r²SCAN's, and its conduction-band bottom 0.03 eV above r²SCAN's, whose gap is 0.44 eV with the supercell's settings. These values leave out spin–orbit coupling, which narrows the ground state's gap by 0.11 eV. Unless it is said below, a deep level stays put while those edges move, so its depth changes by that edge's shift.", "The level (+1/0) is shallow: no deeper state of its electron was found by a search that began in PBEsol, and a hydrogen-like model with a calculated band mass of 2.1 free-electron masses binds it by roughly 0.023 eV.", "At a charge of +1, it has 3 Rh at 2.63 to 2.66 Å and 1 Bi at 2.98 Å, where Se had 3 Rh at 2.56 Å and 1 Bi at 2.76 Å."]}, "run_times": {"this_property": ["Our DFT code, HSE06 single point with band energies (12 atoms, 54 k-points, bands at 4 k-points): 3.2 min on 16 vCPUs (Intel Xeon).", "Our DFT code, HSE06 single point (12 atoms, 54 k-points): 29 s on 16 vCPUs (Intel Xeon).", "Our DFT code, r²SCAN single point with band energies (12 atoms, 5×5×5 k-mesh, bands at 4 k-points): 16 s on 4 vCPUs (Intel Xeon).", "Our DFT code, r²SCAN DFPT Γ-point phonons, permittivity and Born charges with their ground state (12 atoms, 250 k-points, 360-point k-mesh for the field's response in a reduced basis): 33 min on 16 vCPUs (Intel Xeon).", "pydefect, finite-size charge corrections, 7 runs: 2 s each on 4 vCPUs (AMD EPYC), summing to 14 s.", "Its runs, timed or not, include those on the perfect crystal, and any on an element, but not those behind its hull of competing phases."]}}